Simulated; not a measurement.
{"formula": "Cd3ZnSe4", "space_group": "P-43m", "property": "vacancy", "of": {"defect": "Se vacancy", "charge": 0}, "method": {"name": "r²SCAN+rVV10 supercell, relaxed in a fixed cell", "program": "dft", "known_error": "In 25 pure metals the vacancy's energy was 0.3 eV from the measured one on average and up to 1.1 eV off, and five vacancies other than O's in compounds with a gap were 0.2 to 1.1 eV too low; no alloy or metallic compound was checked, and of magnetic compounds only two oxides, whose O vacancies were 0.3 and 0.9 eV too high."}, "notes": ["It is in a supercell of 64 atoms that repeats every 12.0 Å.", "In the compound the chemical potential of Se is at most its element's, and wherever it is lower, the vacancy costs less by as much.", "Only the neutral defect was calculated, though in a crystal with a gap a charged one may cost less.", "The remaining notes are on the crystal's structure and ground state.", "The gap in r²SCAN+rVV10 is typically 20 to 30% too narrow, by our tests."], "values": {"formation_energy_with_its_atom_put_in_its_element_eV": 2.75, "the_same_with_no_atom_moved_eV": 3.99, "element_as": "trigonal Se (space group P3_121)", "change_of_net_moment_muB": 0.0}, "structure": {"cell": {"a": 5.984}, "sites": [["Cd", "3c", 0, 0.5, 0.5], ["Zn", "1a", 0, 0, 0], ["Se", "4e", 0.2376, 0.2376, 0.2376]], "relaxed_in": "r²SCAN+rVV10", "starting_structure": "a calculated one from the Materials Project"}, "ground_state": {"method": "r²SCAN+rVV10", "program": "dft", "energy_above_hull_meV_per_atom": 9, "magnetic_order": "none"}, "notes_on_the_results": {"notes": ["Relaxing moves the nearest atoms: 1 Zn by 0.67 Å outwards; 3 Cd by 0.63 Å inwards on average. The distances that shorten by 0.4 Å or more, to under 3.6 Å, are 3 Cd–Cd from 4.23 to 3.05 Å.", "The crystal's gap in r²SCAN+rVV10 is 1.17 eV, and the vacancy leaves no level deep in it, and no free electrons or holes. Its filled levels lie in the valence band or near it, so any electrons that it frees lie that low, which doesn't rule out a deep donor.", "A learned potential (PET-OMat) gave DFT its first guess, and found no other low minimum by pushing the atoms around this vacancy. From the undistorted crystal, DFT reached the same energy."]}, "run_times": {"this_property": ["The learned potential PET-OMat, relaxations of a supercell with a vacancy (63 atoms, 1 defect position): 33 s on 16 vCPUs (AMD EPYC).", "r²SCAN+rVV10 relaxation in a fixed cell, 3 runs (4 k-points): from 30 s (63 atoms, 4 steps) to 43 s (63 atoms, 8 steps) on 16 vCPUs (AMD EPYC), summing to 1.7 min.", "r²SCAN+rVV10 single point, 5 runs (63 atoms): from 28 s (4 k-points, spin-polarised) to 82 s (3×3×3 k-mesh) on 16 vCPUs (AMD EPYC), summing to 3.4 min.", "r²SCAN+rVV10 single point, 3 runs: from 4 s (8 atoms, 32 k-points) to 46 s (63 atoms, 4 k-points) on 4 vCPUs, summing to 59 s.", "Together these used 94 vCPU-minutes.", "Its runs, timed or not, include those on the perfect crystal, but not any shared ones behind its element's energy."]}}